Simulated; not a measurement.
{"material": "amorphous Ge₂₈Sb₁₄Te₃₄Se₂₄", "nominal_atomic_percent": {"Ge": 28.0, "Sb": 14.0, "Se": 24.0, "Te": 34.0}, "how_its_cells_were_made": "A learned potential (a NEP) cooled 6 melts of about 100 atoms (starting temperature 1200 K) at 0.7 K/ps, under 0.3 GPa, and another, PET-MAD, annealed them. VASP, in r²SCAN+rVV10 without spin, then relaxed each glass's atoms and volume at 0 K. The melts were cooled under a load, which was chosen to bring six trial glasses near their measured densities. So fast a quench leaves more disorder than a real glass has, and the composition may really crystallise or unmix.", "cell": "Number 6 of 6. One cell's values scatter about the glass's.", "atoms_in_the_cell": {"Ge": 28, "Sb": 14, "Se": 24, "Te": 34}, "structure": {"method": "A learned potential's quench, last relaxed in r²SCAN+rVV10 by our DFT code.", "cubic_cell_side_angstrom": 14.728, "positions_angstrom": {"Ge": [[5.21, 7.77, 12.62], [0.54, 11.66, 5.89], [12.19, 6.7, 4.09], [1.0, 3.87, 10.26], [12.21, 1.03, 8.19], [8.36, 11.77, 8.0], [10.76, 9.41, 7.23], [3.11, 10.45, 7.99], [4.05, 4.4, 4.54], [13.3, 2.74, 11.74], [8.91, 1.53, 3.37], [14.31, 3.08, 0.22], [1.49, 12.78, 9.87], [3.0, 5.06, 7.42], [8.06, 5.94, 14.23], [0.08, 9.4, 2.22], [11.91, 5.96, 13.89], [4.58, 5.21, 9.35], [8.4, 11.61, 11.88], [6.66, 8.67, 7.13], [6.76, 4.01, 9.52], [11.1, 13.21, 6.0], [11.26, 4.38, 9.43], [13.8, 9.38, 14.68], [13.6, 4.75, 7.47], [6.0, 12.09, 8.75], [2.83, 0.07, 12.21], [1.11, 12.79, 3.65]], "Sb": [[1.73, 6.53, 0.33], [5.77, 13.63, 4.06], [13.78, 14.16, 2.6], [12.09, 2.7, 4.49], [2.84, 1.79, 1.03], [13.31, 9.71, 8.47], [8.46, 11.69, 1.27], [12.83, 12.07, 11.59], [8.56, 5.3, 5.75], [4.23, 2.49, 12.09], [5.78, 6.09, 2.09], [8.15, 0.99, 7.76], [8.5, 14.35, 0.12], [5.12, 11.37, 13.66]], "Se": [[9.97, 4.56, 13.96], [8.67, 14.69, 5.35], [0.48, 10.7, 10.34], [6.55, 3.12, 7.33], [10.42, 0.01, 2.12], [3.24, 2.69, 9.74], [3.6, 12.86, 10.98], [11.02, 2.86, 6.89], [12.52, 1.96, 13.96], [1.17, 7.37, 2.72], [1.6, 3.16, 13.67], [3.78, 6.49, 5.69], [7.47, 7.07, 12.22], [6.77, 2.4, 11.28], [7.55, 10.28, 13.98], [0.59, 8.15, 13.35], [13.54, 5.28, 0.84], [13.3, 12.13, 7.32], [0.5, 2.18, 2.22], [1.5, 9.54, 6.32], [3.25, 4.61, 2.34], [1.0, 5.91, 8.49], [8.15, 7.31, 1.39], [5.06, 9.85, 11.48]], "Te": [[5.61, 14.57, 7.94], [3.01, 14.63, 3.86], [8.85, 5.57, 9.39], [7.46, 7.79, 4.86], [6.16, 4.27, 14.71], [11.36, 8.41, 14.65], [13.26, 10.0, 4.23], [11.71, 12.23, 3.14], [10.21, 13.25, 8.95], [6.5, 0.75, 2.01], [2.17, 10.96, 2.19], [14.68, 2.36, 8.19], [12.92, 5.61, 11.52], [2.71, 2.82, 6.11], [11.16, 6.88, 6.64], [6.58, 3.88, 4.01], [14.21, 11.85, 14.04], [10.99, 1.9, 10.55], [10.47, 12.52, 13.34], [13.94, 0.47, 5.23], [5.86, 11.36, 2.38], [4.9, 7.84, 8.82], [5.36, 10.88, 6.37], [2.28, 13.17, 7.41], [14.09, 4.73, 4.74], [11.78, 9.56, 10.88], [9.39, 11.06, 5.57], [2.6, 13.92, 14.63], [3.52, 5.99, 11.65], [4.23, 8.17, 0.3], [10.18, 4.93, 3.4], [8.62, 9.24, 8.91], [0.37, 0.05, 11.11], [6.54, 13.6, 12.56]]}}, "density": {"method": "The volume that VASP's r²SCAN+rVV10 gave after the learned potential's quench.", "known_error": "It was about 4% under the measured density in 32 chalcogenide glasses and films.", "g_per_cm3": 5.18}, "thermal_conductivity": {"method": "Calculated by the harmonic theory of Allen and Feldman, in r²SCAN+rVV10 without spin, by our plane-wave PAW DFT code. That relaxed the cell's atoms again at its volume, to 0.003 eV/Å, and found its force constants by perturbation theory, at 300 eV and Γ. They were interpolated to 4×4×4 wavevectors, with the long-ranged forces of the Born charges. A mode's diffusivity sums its couplings to the others by the heat flux, and we gave that sum's delta function a Gaussian's standard deviation of 0.33 meV, which is four spacings of the lower half of the modes. The modes have Bose–Einstein statistics, and the structure is frozen at every temperature. Anharmonicity, the long free paths of sound waves, any electrons' heat and a film's interfaces are left out.", "known_error": "It usually reads low, and it failed its check on changes. For about 35 chalcogenide glasses and films at room temperature, it gave a median of about 0.75 of the measured value, and 0.6 to 1.15 for eight in ten. Most bulk selenides read about 0.7, as did Ge₂Sb₂Te₅, the best-measured film, while one laboratory's films and two Te-rich glasses mostly read high. It followed the changes among bulk Ge–Ga–Se glasses, but among like tellurides it did worse than assuming none. Other temperatures are unchecked, and many such glasses soften or crystallise below 600 K.", "at_300_k_w_per_m_k": 0.151, "along_x_y_and_z_at_300_k_w_per_m_k": [0.169, 0.144, 0.14], "by_temperature_w_per_m_k": {"100 K": 0.14, "150 K": 0.146, "200 K": 0.149, "250 K": 0.15, "300 K": 0.151, "400 K": 0.152, "500 K": 0.152, "600 K": 0.152}}, "dielectric_response": {"method": "Perturbation theory in r²SCAN+rVV10 by our DFT code, on one shifted k-point, with the ions' part from the harmonic modes at Γ. One soft mode can dominate that part in a cell.", "known_error": "These weren't checked against measurements, and defect levels in a quenched cell's gap can inflate them. In 99 chalcogenide cells the electronic constant was a median 6% above that of a method in VASP, and the static one 9%. In this cell, the program warned that the k-points may be too few for this response.", "electronic_dielectric_constant": 13.3, "static_dielectric_constant": 31.7, "mean_born_charges_e": {"Ge": 2.26, "Sb": 3.31, "Se": -2.14, "Te": -1.71}}, "run_times": ["r²SCAN+rVV10 relaxation, perturbation theory with a field and Allen–Feldman sums in our DFT code (100 atoms): 1,270 s on 16 vCPUs (AMD EPYC)."]}